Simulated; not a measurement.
{"subject": "Diffusion of one Cu adatom on Ru(0001) with Ir in a quarter of its top layer", "series": ["Adatoms on Ru(0001) with Ir in a quarter of its top layer, in which the adatom changes", "Cu adatoms on Ru(0001), with a solute in a quarter of its top layer, in which the solute changes"], "substrate": "The cell has Ir₄Ru₆₀ and one adatom, in 10.79 × 10.79 Å at 60°, and is 21.9 Å high. It was cut from the hcp crystal (a = 2.697 Å in r²SCAN+rVV10, and r²SCAN+rVV10's c/a of 1.577), with close-packed rows along x, and its lowest 32 atoms are held. The added element's arrangement is a chosen model, p(2×2), and wasn't compared with others, such as mixed, clustered or misfitted ones. The clean slab was relaxed in each semilocal method, also from one random shake, which found nothing lower by over 0.02 eV. No other reconstruction was tried, whatever the real face does.", "method": {"r²SCAN+rVV10": "Plane-wave PAW in the DFT code, with a cutoff of 570 eV (the middle of a smooth one), 3 × 3 k-points centred on Γ, Gaussian smearing of 0.15 eV extrapolated to zero, and a dipole correction. Sites and saddles were run without spin, unless a test of each found a lower magnetic state. Each site and saddle is converged to 0.03 eV/Å on DFT's own forces, and each saddle's DFT curvature along its path is negative or nearly zero, unless a doubt says otherwise. Forces had an SCF tolerance of 1e-6 eV an atom, which is looser than the default. Each energy had the default, and the program's search for lower electronic states.", "PBEsol": "Converged in the same way at its own lattice constant (-0.2%), with a cutoff of 420 eV. Its points began at r²SCAN+rVV10's, and it had no search of its own for other sites or paths.", "RPBE": "Converged in the same way at its own lattice constant (+1.4%), with a cutoff of 420 eV. Its points began at r²SCAN+rVV10's, and it had no search of its own for other sites or paths.", "search": "The learned potential PET-MAD-S v1.6.0, corrected to this case's 15 r²SCAN+rVV10 points, proposed the structures. From 9 unlike places it found 4 sites and traced 5 paths between sites, and 6 exchanges with one surface atom, of which DFT followed the lowest if it came within about 0.6 eV of the hops. Every energy here is DFT's, but which sites a saddle joins, and the stability of each point in other directions, rest on that corrected potential. An exchange that DFT didn't follow can still end far below the adatom's lowest site.", "left_out": "The energies have no zero-point or thermal part, and no spin–orbit coupling. The cell is neutral, and the surface has no defects but those named."}, "known_errors": ["No measurement on a strained, capped, alloyed or partly covered metal was compared. Against 87 measured barriers on flat faces, mostly of metals, r²SCAN+rVV10's median error is 26% (0.08 eV), more often too high than too low, which misses our mark of 20%. Between cases that share an adatom or a substrate and differ by over 0.1 eV, it has the right order in 169 of 186 pairs, with a mean error of 47% of the mean difference. The measurements have errors too, and those of different laboratories sometimes differ severalfold. On the 67 that all three have, the median errors are 25% in r²SCAN+rVV10, 26% in PBEsol and 19% in RPBE.", "Against 26 measured adsorption energies of metal atoms, nearly all on metals, r²SCAN+rVV10's median error is 26% (0.53 eV; always guessing the measured median gives 15%), and it binds too strongly in 21. That misses our mark of 10%.", "A harder search from other starts, begun on another potential, was made for 24 random cases of this sort. It changed none of 31 barriers by over 0.03 eV, and 2 more had a value in only one of the searches. Rearranged structures are only met by chance, and it met one over 0.1 eV below the usual search's lowest in 1 of those cases. In one its lowest site was 1.6 eV (20%) higher.", "In 15 random cases on flat metals, two more layers with a finer k-mesh and more vacuum changed barriers by a mean of 0.01 eV (2% of their mean size) and at most 0.03 eV, and adsorption energies by a mean of 0.04 eV (1% or less of their mean size) and at most 0.14 eV. In 1 case the larger cell gave no barrier. In one more the two cells' lowest sites were unlike structures, 2.8 eV apart.", "In 11 random cases on flat metals, a wider cell changed barriers by a mean of 0.01 eV (3% of their mean size) and at most 0.07 eV, and adsorption energies by a mean of 0.04 eV (1% of their mean size) and at most 0.11 eV. In one more the two cells' lowest sites were unlike structures, 1.1 eV apart."], "meanings": "An adsorption energy is from the clean slab and the free atom, and is negative where the atom binds. A barrier for hopping is the highest saddle on the lowest route that was found from the adatom's lowest site to a copy of it, less that site's energy. A structure counts as rearranged, and not as a site, if an atom of the slab has left its place, or if the adatom lies over 2 Å below where it would touch the slab from above (by covalent radii).", "doubts": ["Some of these results are doubtful; see the notes after them."], "energies_eV": {"barrier for hopping, in the easiest direction": {"r²SCAN+rVV10": 0.165, "PBEsol": 0.16, "RPBE": 0.137}, "adsorption energy": {"r²SCAN+rVV10": -3.638, "PBEsol": -3.602, "RPBE": -2.772}}, "agreement_between_methods": ["The barrier for hopping spans 0.028 eV among these 3 methods, or 18% of their mean size.", "The adsorption energy spans 0.866 eV among these 3 methods, or 26% of their mean size.", "They agree on the sign of each energy that more than one of them gives."], "rates_per_second": {"about": "At 25, 100, 250 and 400 °C, for crossing one copy of that saddle from the site that its barrier counts from, by transition-state theory with no tunnelling or recrossing. Every method takes r²SCAN+rVV10's prefactors, which treat the adatom alone, on a held slab, as a quantum harmonic oscillator. The prefactors haven't been checked against measurements, and an error of 0.1 eV in a barrier changes a rate 49-fold at 25 °C and 5.6-fold at 400 °C.", "hopping, in the easiest direction": {"prefactor": "2.1e12, 2.1e12, 2.1e12, 2.1e12 (from vibrations of 2.4, 2.8 and 6.0 THz at the site, and 3.3 and 5.9 THz across the saddle)", "note": "The barrier is under 3 kT from 400 °C in r²SCAN+rVV10, PBEsol and RPBE. The motion is then no longer by separate hops, and the rate is only a scale.", "r²SCAN+rVV10": "3.4e9, 1.2e10, 5.3e10, 1.2e11", "PBEsol": "4.1e9, 1.4e10, 5.9e10, 1.3e11", "RPBE": "1.0e10, 2.9e10, 9.9e10, 1.9e11", "fastest_over_slowest": "3, 2.4, 1.9, 1.6"}}, "routes_in_r²SCAN+rVV10": {"barrier for hopping, in the easiest direction": "Routes of this height span the whole plane. On the corrected potential one of them has 4 moves, of 1.5, 1.6, 1.6 and 1.5 Å, and advances by (-5.4, 0.0) Å."}, "sites_and_saddles_in_r²SCAN+rVV10": {"lowest site": {"place": "an hcp hollow (above an atom of the second layer)", "nearest_neighbours_A": "1 Ir at 2.47, 2 Ru at 2.51", "height_over_the_clean_slab's_outermost_atom_A": 1.92, "most_displaced_atom_of_the_slab": "Ru, by 0.04 Å", "adatom's_Bader_charge_e": 0.14, "adatom's_Hirshfeld_moment_muB": 0.0, "change_in_the_work_function_eV": -0.4, "atoms_around_the_adatom_A": "Cu 0.00 0.00 0.00; Ir 0.00 1.56 -1.91; Ru 1.38 -0.83 -1.94; Ru -1.38 -0.83 -1.94; Ru -2.70 1.53 -1.94; Ru 2.70 1.53 -1.94; Ru 0.00 -3.14 -1.94; Ru 0.00 -0.03 -4.01"}, "saddle of the hop": {"energy_over_the_lowest_site_eV": 0.165, "place": "a bridge", "nearest_neighbours_A": "2 Ru at 2.43", "height_over_the_clean_slab's_outermost_atom_A": 1.94, "most_displaced_atom_of_the_slab": "Ru, by 0.06 Å", "adatom's_Bader_charge_e": 0.12, "adatom's_Hirshfeld_moment_muB": 0.0, "change_in_the_work_function_eV": -0.41, "adatom's_rough_share_of_the_motion_along_the_path": 0.98, "atoms_around_the_adatom_A": "Cu 0.00 0.00 0.00; Ru 0.66 1.24 -1.98; Ru -0.75 -1.20 -1.97; Ru 1.97 -1.14 -1.93; Ir -2.04 1.18 -1.91; Ir 3.35 1.19 -1.94; Ir 0.64 -3.49 -1.94; Ru -0.70 3.52 -1.96; Ru -3.40 -1.15 -1.96; Ru 0.64 -0.37 -4.04"}}, "clean_surface": {"work_function_eV": {"r²SCAN+rVV10": 5.27, "PBEsol": 5.29, "RPBE": 4.96}, "top_layer's_d_band_centre_from_the_Fermi_level_eV": {"r²SCAN+rVV10": {"Ir": -2.27, "Ru": -1.58}}}, "free_atom": {"moment_muB": {"r²SCAN+rVV10": 1.0, "PBEsol": 1.0, "RPBE": 1.0}}, "notes_on_the_results": {"doubts": ["For the clean slab, the program warned in r²SCAN+rVV10 that it couldn't rule out a lower magnetic state."]}, "run_times": ["r²SCAN+rVV10 relaxation of a bulk metal in the DFT code (2 atoms): 12 s on 8 vCPUs (AMD EPYC).", "r²SCAN+rVV10 relaxation of a clean slab (64 atoms): 1,536 s on 16 vCPUs (AMD EPYC).", "search for sites and paths on the learned potential PET-MAD-S v1.6.0 (65 atoms): 248 s on 8 vCPUs (AMD EPYC).", "r²SCAN+rVV10 single points that steer the search in the DFT code, 2 runs (65 atoms): 158 to 302 s each on 16 vCPUs (AMD EPYC, Intel Xeon).", "search for sites and paths on the learned potential PET-MAD-S v1.6.0, corrected to the DFT points so far, 2 runs (65 atoms): 210 to 360 s each on 8 vCPUs (AMD EPYC).", "r²SCAN+rVV10 points that settle a minimum, and its search for lower states, in the DFT code (65 atoms): 2,777 s on 16 vCPUs (AMD EPYC 9755).", "r²SCAN+rVV10 points that settle a saddle, and its search for lower states, in the DFT code, 2 runs (65 atoms): 2,987 to 4,450 s each on 16 vCPUs (Intel Xeon).", "r²SCAN+rVV10 single point of a clean slab, with the search for lower states, in the DFT code (64 atoms): 1,690 s on 16 vCPUs (Intel Xeon).", "r²SCAN+rVV10 states of a free atom in the DFT code (1 atoms): 40 s on 8 vCPUs (AMD EPYC).", "r²SCAN+rVV10 single points for the adatom's vibrations in the DFT code, 2 runs (65 atoms): 378 to 1,774 s each on 16 vCPUs (Intel Xeon, Intel Xeon 6975P-C).", "PBEsol relaxation of a bulk metal in the DFT code (2 atoms): 8 s on 8 vCPUs (AMD EPYC).", "PBEsol relaxation of a clean slab, 2 runs (64 atoms): 22 to 223 s each on 16 vCPUs (AMD EPYC).", "PBEsol single point of a clean slab, with the search for lower states, in the DFT code (64 atoms): 533 s on 16 vCPUs (Intel Xeon).", "PBEsol states of a free atom in the DFT code (1 atoms): 11 s on 8 vCPUs (AMD EPYC).", "PBEsol points that settle a minimum, and its search for lower states, in the DFT code (65 atoms): 208 s on 16 vCPUs (AMD EPYC).", "PBEsol points that settle a saddle, and its search for lower states, in the DFT code, 2 runs (65 atoms): 251 to 294 s each on 16 vCPUs (AMD EPYC 9R45, Intel Xeon).", "RPBE relaxation of a bulk metal in the DFT code (2 atoms): 8 s on 8 vCPUs (AMD EPYC).", "RPBE relaxation of a clean slab, 2 runs (64 atoms): 55 to 300 s each on 16 vCPUs (AMD EPYC, Intel Xeon).", "RPBE single point of a clean slab, with the search for lower states, in the DFT code (64 atoms): 159 s on 16 vCPUs (AMD EPYC).", "RPBE states of a free atom in the DFT code (1 atoms): 11 s on 8 vCPUs (AMD EPYC).", "RPBE points that settle a minimum, and its search for lower states, in the DFT code (65 atoms): 340 s on 16 vCPUs (Intel Xeon).", "RPBE points that settle a saddle, and its search for lower states, in the DFT code, 2 runs (65 atoms): 293 to 314 s each on 16 vCPUs (Intel Xeon)."]}